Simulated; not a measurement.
{"fragment": "CHOH", "formula": "CH2O", "face": "β-Mo₂N(001)", "about": "Part of a network of reactions for the thermal atomic layer deposition of Mo2N on itself. The slab was cut from the crystal at rev-vdW-DF2's lattice (a = 4.244, c = 7.987 Å), and is 10.3 Å thick, with its lowest 67% of atoms held and Mo and N outermost. In rev-vdW-DF2 it had the lowest surface energy of 12 endings with the film's own formula, of 8 low-index faces that aren't polar, each in its smallest cell. In rev-vdW-DF2's tests of this slab with Cl, CO and an adatom, a finer k-mesh than the energies' moved an energy of adsorption by up to 0.03 eV (1.3%), a wider cell (where the site was the same) by 0.01 eV (0.4%), and more held layers by 0.01 eV (0.6%), where the percentages are of those energies' mean size. In rev-vdW-DF2 3.5% of the bulk crystal's phonon modes are imaginary, down to 125i cm⁻¹, so it may distort, though this slab didn't. By that functional's static energies this ending would take up more N wherever the film is stable, so a lone fragment here binds to a face that would probably be partly covered. Vibrations are taken on a rigid slab, so by the reduced mass the stretch of a bond to one of its N, other than H's, can be a quarter or more too low. The film is taken to be this form of the crystal, though it may grow in another, or be amorphous.", "method": "Plane-wave PAW DFT. rev-vdW-DF2 made the structures and vibrations, from starts that learned potentials proposed, and r²SCAN+rVV10, optB88-vdW and RPBE are single points on those structures. optB88-vdW is close kin to rev-vdW-DF2, so their agreement shows little, and RPBE has no dispersion, so it binds large fragments too weakly. A star marks what is adsorbed. Each fragment is alone in its cell on a clean face, where a film that grows is crowded and rough. Energies are electronic, with no zero-point energy unless they say so. The slab is Mo72N36, with its lowest 72 atoms held, in a cell of 1.08 nm² by 25 Å, with a dipole correction. Its k-mesh is 2×2 shifted for structures and 3×3 shifted for energies, which are extrapolated from a Gaussian smearing of 0.2 eV. Each energy had a search for lower electronic states. rev-vdW-DF2's also tested for a magnet, and the other methods have spin only where it found one. Free molecules and solids were relaxed in rev-vdW-DF2 too, in cells and meshes of their own, and each method has one cutoff for them and the slab. Atoms count as bonded within 1.22 times the sum of their covalent radii plus 0.1 Å, and hollows of different stacking aren't told apart. Wavenumbers are with the slab held still, so by the reduced mass the stretch of a bond to one of its atoms is too low, by up to about half where that atom is much the lighter.", "search": "The learned potential PET-MAD relaxed 40 starts, which were made by docking it at random sites. It then tried 16 changes to the lowest. Another learned potential relaxed 96 more starts. DFT relaxed 5 of the proposed structures.", "known_errors": ["Against 9 binding energies of H, O and small molecules on Ru, Rh and Ir, derived from measurements, the mean absolute error was 0.33 eV (29% of the mean size) in rev-vdW-DF2, 0.49 (43%) in r²SCAN+rVV10, 0.33 (29%) in optB88-vdW and 0.29 (25%) in RPBE. In rev-vdW-DF2, all of them were too strong. RPBE's error is mostly that of NH₃ and two alkanes, which it binds too weakly or not at all. In rev-vdW-DF2, 7 differences between them of over 0.2 eV (0.61 on average) were 25% off, and 100% had the right sign. So rev-vdW-DF2 missed our pass mark (0.2 eV and 25%, with differences under 50% off and 85% right in sign). Trends between faces are barely tested. No measured case had a halogen, a precursor or a large ligand, or was on Mo or a compound.", "A random 75 early fragments were searched again, about three times as hard and from another seed. In rev-vdW-DF2 that found a state over 0.1 eV lower (3% of a mean formation energy) in 6 of them, by at most 0.8 eV. The larger ones among them had had about 50 to 65 starts on PET-MAD, where later ones have 112."], "formation_energy_eV": {"reaction": "CH4(g) + H2O(g) → CHOH* + 2 H2(g)", "rev-vdW-DF2": 1.03, "r²SCAN+rVV10": 1.09, "optB88-vdW": 1.01, "RPBE": 1.94, "range": "0.93 eV, 73% of their mean size (0.08 eV without RPBE)", "signs": "agree"}, "in_rev-vdW-DF2": {"bonded": "C to 2 Mo; O to 1 Mo", "bonds_to_the_slab_Å": {"C1–Mo(s)": [2.11, 2.23], "O3–Mo(s)": [2.29]}, "own_bonds_Å": {"C1–H2": 1.11, "C1–O3": 1.5, "O3–H4": 0.98}, "bader_charge_e": -0.73, "bader_charges_e": {"C1": -0.24, "H2": 0.02, "O3": -1.08, "H4": 0.56}, "work_function_eV": {"clean": 4.15, "with_it": 3.77}, "d_band_centre_of_the_bonded_atoms_when_clean_eV": -0.32, "largest_move_of_a_slab_atom_Å": 0.17, "wavenumbers_cm-1": "115 231 311 350 463 474 525 794 1059 1222 2892 3561", "poses_and_their_eV_above_it_on_the_structures_mesh": [["C to 2 Mo; O to 1 Mo", 0.0], ["C to 2 Mo; O to 1 Mo", 0.03], ["C to 2 Mo; O to 1 Mo", 0.16]], "structure_Å": "C1 0.00 0.00 1.23; H2 -0.61 0.13 2.14; O3 1.42 -0.23 1.63; H4 1.44 -0.72 2.48; Mo(s) -0.71 -1.25 -0.32; Mo(s) -0.61 1.60 -0.20; Mo(s) 2.23 -1.26 -0.25"}, "doubts": ["Some of these results are doubtful; see the notes after them."], "notes_on_the_results": {"doubts": ["It had the program's warning on its electronic state: density in vacuum.", "In DFT 1 of its 5 starts didn't stay whole, and the lowest of those became CH* + OH*, so this minimum may be a high and short-lived one, whose energy is no guide to how strongly the face binds it."]}, "run_times": ["a search for a fragment's poses with the learned potential PET-MAD (112 atoms): 389 s on 16 vCPUs (Intel Xeon).", "relaxations with a learned potential, and not DFT (112 atoms): 28 s on one shared H100.", "rev-vdW-DF2 relaxation of a slab, 6 runs (108 to 112 atoms): 56 to 715 s each on 16 vCPUs (AMD EPYC, Intel Xeon).", "rev-vdW-DF2 single point on a slab, with a search for lower electronic states, 3 runs (108 to 112 atoms): 35 to 680 s each on 16 vCPUs (AMD EPYC, Intel Xeon).", "r²SCAN+rVV10 single point on a slab, with a search for lower electronic states, 2 runs (108 to 112 atoms): 188 to 332 s each on 16 vCPUs (AMD EPYC, Intel Xeon).", "optB88-vdW single point on a slab, with a search for lower electronic states, 2 runs (108 to 112 atoms): 78 to 247 s each on 16 vCPUs (AMD EPYC, Intel Xeon).", "RPBE single point on a slab, with a search for lower electronic states, 2 runs (108 to 112 atoms): 65 to 180 s each on 16 vCPUs (AMD EPYC, Intel Xeon).", "rev-vdW-DF2 force constants of an adsorbate by finite differences in the DFT code (112 atoms): 684 s on 16 vCPUs (Intel Xeon)."]}